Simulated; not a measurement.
{"what": "The passage of one Ru atom through monolayer h-BN with a single B vacancy.", "series": ["Metals through monolayer h-BN with a single B vacancy (the metal changes)", "Ru through monolayer h-BN with a single B vacancy, under biaxial tension (the strain changes)", "Ru through openings in monolayer h-BN (the opening changes)"], "method": "Plane-wave PAW DFT in our DFT code, with a smooth cutoff about 510 eV, Gaussian smearing of 0.01 eV, a dipole correction and a search for lower electronic states at each minimum and top. Structures, and every value that names no other method, are from r²SCAN+rVV10 on Γ alone, at its own lattice constant. The values of HSE06+rVV10, rev-vdW-DF2, RPBE are single points at those structures, and not their own minima or saddles. HSE06's rVV10 has our DFT code's own fitted damping. RPBE has no dispersion. The periodic cell is neutral, with one guest, and the sheet free-standing, with no substrate, metal film or field. Energies are static, with no zero-point or thermal terms, and with collinear spin and no spin–orbit coupling.", "search": "The learned potential PET-MAD-S 1.6 proposed the structures: it dropped the atom on up to ten spots of each face (or of one, where they're alike) and put it at 16 random places in the sheet, all within 2.3 Å of the defect's middle, and relaxed 15 ways through, of which 1 had its minima relaxed in DFT. The minima and tops given here were then relaxed in r²SCAN+rVV10, with every atom free and the cell fixed, the tops by a climbing elastic band. The atom was also dropped into the widest channel in r²SCAN+rVV10 itself. The path is the lowest over all those hops, which may be joined through copies by symmetry. Hops that looked far lower than the highest weren't climbed. No path was tried on which the atom stays behind in place of one of the sheet's, so a lower route may exist.", "lab_check": "The barriers are unchecked, as we found no measured one for a metal's passage through a known opening. Against related measurements, mostly on supported sheets or bulk crystals, r²SCAN+rVV10 missed two of our marks. Taking a top under the free atom's energy plus 0.3 eV as passable, it gave 4 of 5 reported outcomes (3 of them inferred with DFT's help), but not the only one that was blocked, Au at bilayer silica. For K on graphene it gave a binding 46% (0.46 eV) stronger, and a height just over 7% lower, than those on graphite, against marks of 25% and 7%. It met our marks on 6 bond lengths in graphene's holes (1.2% off on average; 4 are EXAFS fits of N-doped carbon powders) and on adatoms' sites and magnetism (5 of 6 right, but not Co's site).", "known_errors": "The search can miss a lower path or minimum. A second one, with other random starts and twice the effort, moved 5 of 58 random cases' barriers by over 0.1 eV: one down by 0.4 eV (53%), and four up by 8 to 14%. Another learned potential led DFT to a barrier over 0.1 eV lower in 2 of 27 (by 4 to 5%), and to such a deeper minimum in 1 of 28 (by 7% of its binding). Cells about twice as large moved 10 barriers by 0.05 eV on average (1.5% of their mean, but 45% of the smallest), and their binding energies by up to 7%, though the cases that depend most on the k-mesh weren't among them. In 4 cases VASP, on the same structures, differed by up to 0.02 eV in the barrier (at most 8%) and up to 0.13 eV in the binding energy (29% of that one).", "definitions": "A minimum counts if the guest has pulled none of the sheet's atoms from its place and lies within 3.1 Å of the defect's axis, or else only where no other was found. A landing is the lowest such one that an atom dropped from that side relaxed into, which can lie within the sheet, or at which the proposed paths stopped at over 0.5 Å from the middle on that side, if the way from there has the same top. A barrier is the path's top over that landing, so it leaves out the energy to get away again afterwards. The binding energy is the free atom's and the empty sheet's, less that of the deepest minimum that counts, which needn't lie on the path. A height is over the sheet's middle plane, as that lies about the atom. The solid metal is hcp Ru.", "empty_sheet": {"cell": "N36B35", "unstrained_lattice_constant_A": 2.499, "faces_are_alike": true, "widest_straight_channel_radius_to_the_nuclei_A": 1.56, "buckling_A": 0.51, "cell_moment_muB": {"r²SCAN+rVV10": 1.0, "HSE06+rVV10": 1.0, "rev-vdW-DF2": 1.0, "RPBE": 1.0}, "highest_filled_and_lowest_empty_level_from_the_upper_vacuum_eV": {"r²SCAN+rVV10": [-6.07, -4.8], "HSE06+rVV10": [-6.62, -4.47]}, "about": "This is the lowest form that was found from starts near the plain cut. One whose atoms have hopped to other sites could be lower.", "largest_move_as_the_opening_relaxed_A": 0.3}, "free_atom_moment_muB": {"r²SCAN+rVV10": 4.0, "HSE06+rVV10": 4.0, "rev-vdW-DF2": 4.0, "RPBE": 4.0}, "outcome": "In r²SCAN+rVV10 the opening holds the atom 7.9 eV more tightly than the perfect sheet does, so getting away costs more than passing.", "energies": {"barrier_from_above_eV": {"r²SCAN+rVV10": 2.02, "HSE06+rVV10": 2.15, "rev-vdW-DF2": 2.0, "RPBE": 2.18}, "binding_energy_eV": {"r²SCAN+rVV10": 8.83, "HSE06+rVV10": 8.88, "rev-vdW-DF2": 9.39, "RPBE": 8.38}, "top_over_the_free_atom_eV": {"r²SCAN+rVV10": -6.8, "HSE06+rVV10": -6.74, "rev-vdW-DF2": -7.38, "RPBE": -6.2}, "deepest_minimum_over_the_solid_metal_eV": {"r²SCAN+rVV10": -2.16}, "top_over_the_solid_metal_eV": {"r²SCAN+rVV10": -0.13}, "deepest_minimum_over_an_adatom_on_the_perfect_sheet_eV": {"r²SCAN+rVV10": -7.94, "HSE06+rVV10": -8.08, "rev-vdW-DF2": -8.24, "RPBE": -8.03}, "top_over_an_adatom_on_the_perfect_sheet_eV": {"r²SCAN+rVV10": -5.91, "HSE06+rVV10": -5.94, "rev-vdW-DF2": -6.23, "RPBE": -5.85}}, "agreement": {"barrier_from_above": "The 4 functionals span 0.18 eV (9% of r²SCAN+rVV10's value), and agree on the sign.", "binding_energy": "The 4 functionals span 1.01 eV (11% of r²SCAN+rVV10's value), and agree on the sign.", "top_over_the_free_atom": "The 4 functionals span 1.18 eV (17% of r²SCAN+rVV10's value), and agree on the sign."}, "rates": {"about": "log₁₀ of the passages a second of an atom at the upper landing, by Arrhenius's law with an assumed, and not calculated, attempt frequency of 10¹³ per second. It leaves out getting away on the far side, and the atom's leaving by easier ways.", "at_100_C": {"r²SCAN+rVV10": -14.3, "HSE06+rVV10": -16.0, "rev-vdW-DF2": -14.0, "RPBE": -16.4, "spread_in_decades": 2.4}, "at_400_C": {"r²SCAN+rVV10": -2.1, "HSE06+rVV10": -3.1, "rev-vdW-DF2": -2.0, "RPBE": -3.3, "spread_in_decades": 1.3}}, "landing_from_above": {"height_A": 1.27, "nearest_neighbours_A": {"N": [1.9, 1.9, 1.9]}, "guest_hirshfeld_moment_muB": 0.83, "guest_bader_charge_e": 1.05, "largest_move_of_a_sheet_atom_A": 0.94, "cell_moment_muB": {"r²SCAN+rVV10": 1.0, "HSE06+rVV10": 1.0, "rev-vdW-DF2": 1.0, "RPBE": 1.0}, "highest_filled_and_lowest_empty_level_from_the_upper_vacuum_eV": {"r²SCAN+rVV10": [-4.39, -3.42], "HSE06+rVV10": [-5.24, -3.02]}}, "top_of_the_path": {"height_A": -0.05, "nearest_neighbours_A": {"N": [1.82, 1.84, 1.84]}, "guest_hirshfeld_moment_muB": 0.78, "guest_bader_charge_e": 1.0, "largest_move_of_a_sheet_atom_A": 0.94, "cell_moment_muB": {"r²SCAN+rVV10": 1.0, "HSE06+rVV10": 1.0, "rev-vdW-DF2": 1.0, "RPBE": 1.0}, "highest_filled_and_lowest_empty_level_from_the_upper_vacuum_eV": {"r²SCAN+rVV10": [-4.37, -3.24], "HSE06+rVV10": [-5.23, -2.86]}, "energy_of_bending_the_sheet_alone_eV": 0.88}, "path": {"about": "From above to below, in r²SCAN+rVV10. Energies count from the landing from above, and the images' include the smearing's entropy.", "steps": [{"minimum_eV": 0.0, "height_A": 1.27, "nearest_neighbours_A": {"N": [1.9, 1.9, 1.9]}}, {"hop": "climbed", "top_eV": 2.02, "images_height_A": [1.27, 1.22, 1.03, -0.05, -1.02, -1.21, -1.27], "images_eV": [0.0, 0.12, 0.51, 2.02, 0.53, 0.18, 0.0], "images_cell_moment_muB": [1.0, 1.0, 1.0, 1.0, 1.0, 1.0, 1.0]}, {"minimum_eV": 0.0, "height_A": -1.27, "nearest_neighbours_A": {"N": [1.9, 1.9, 1.9]}}], "crosses_this_far_from_the_axis_A": 0.1}, "structures": {"about": "Cartesian positions in Å, from r²SCAN+rVV10, of the guest and of 24 of the sheet's atoms about its way.", "cell": [[14.996, 0.0, 0.0], [-7.498, 12.987, 0.0], [0.0, 0.0, 14.0]], "empty": ["N 1.34 -0.78 0.00", "B -1.26 2.16 0.10", "N 0.02 1.59 0.26", "N -1.25 3.62 0.09", "B 1.22 -2.18 0.00", "N 2.50 -2.89 0.01", "B 2.50 0.03 0.00", "N 3.75 -0.72 -0.01", "B 1.28 2.18 0.10", "N 2.52 1.46 0.01", "B 0.00 4.34 0.08", "N 1.26 3.63 0.08", "B 3.74 -2.16 0.00", "B 3.76 2.18 0.00", "N -3.76 -0.73 -0.09", "B -3.75 -2.17 -0.08", "N -2.51 -2.91 -0.08", "B -2.50 0.01 -0.10", "N -1.37 -0.81 -0.26", "B -3.75 2.16 0.00", "N -2.50 1.44 0.00", "B 0.00 -4.35 0.00", "B -1.25 -2.20 -0.10", "N -0.01 -2.91 -0.02"], "landing_from_above": ["Ru 0.00 0.00 1.67", "N 1.40 -0.81 0.67", "B -1.26 2.21 0.34", "N 0.00 1.62 0.67", "N -1.26 3.62 0.04", "B 1.28 -2.20 0.34", "N 2.51 -2.90 0.04", "B 2.54 -0.01 0.34", "N 3.77 -0.72 0.04", "B 1.26 2.21 0.34", "N 2.51 1.45 0.31", "B 0.00 4.34 -0.02", "N 1.26 3.62 0.04", "B 3.76 -2.17 -0.03", "B 3.75 2.16 0.08", "N -3.77 -0.72 0.05", "B -3.76 -2.17 -0.01", "N -2.51 -2.90 0.05", "B -2.54 -0.01 0.35", "N -1.40 -0.81 0.68", "B -3.75 2.16 0.09", "N -2.51 1.45 0.31", "B 0.00 -4.33 0.09", "B -1.28 -2.20 0.35", "N 0.00 -2.89 0.31"], "top_of_the_path": ["Ru 0.08 -0.05 0.04", "N 1.44 -0.83 -0.89", "B -1.25 2.24 0.48", "N 0.07 1.68 0.67", "N -1.26 3.66 0.28", "B 1.29 -2.21 -0.40", "N 2.52 -2.91 -0.26", "B 2.55 -0.01 -0.40", "N 3.79 -0.73 -0.26", "B 1.29 2.25 0.21", "N 2.47 1.44 -0.15", "B 0.00 4.36 0.14", "N 1.27 3.67 0.08", "B 3.77 -2.17 -0.24", "B 3.74 2.16 -0.14", "N -3.80 -0.74 0.29", "B -3.78 -2.18 0.14", "N -2.54 -2.93 0.09", "B -2.56 -0.04 0.48", "N -1.42 -0.90 0.68", "B -3.74 2.16 0.31", "N -2.48 1.43 0.48", "B 0.00 -4.32 -0.13", "B -1.30 -2.24 0.21", "N -0.01 -2.86 -0.15"]}, "run_times": ["relaxation with r²SCAN+rVV10 in our DFT code (2 atoms): 4 s on 8 vCPUs (AMD EPYC).", "starting structures, relaxed by the learned potential PET-MAD-S 1.6 (71 atoms): 75 s on 4 vCPUs (AMD EPYC).", "r²SCAN+rVV10 relaxations in our DFT code, with searches for lower electronic states, 17 runs (71 to 72 atoms): 69 to 225 s each on 16 vCPUs (AMD EPYC).", "a search for resting places and paths, by the learned potential PET-MAD-S 1.6 (72 atoms): 449 s on 8 vCPUs (AMD EPYC).", "r²SCAN+rVV10 climbing elastic band in our DFT code, with a search for lower electronic states at its top (72 atoms): 382 s on 16 vCPUs (AMD EPYC).", "single points in our DFT code, with searches for lower electronic states, by r²SCAN+rVV10, rev-vdW-DF2, RPBE, 4 runs (1 to 72 atoms): 44 to 156 s each on 16 vCPUs (AMD EPYC).", "HSE06+rVV10 single point in our DFT code, started from r²SCAN+rVV10's, with searches for lower electronic states, 4 runs (1 to 72 atoms): 16 to 27 s each on one H200.", "single points in our DFT code, with searches for lower electronic states, by r²SCAN+rVV10 (71 atoms): 48 s on 16 vCPUs (AMD EPYC).", "r²SCAN+rVV10 relaxation of the solid metal in our DFT code (2 atoms): 12 s on 8 vCPUs (AMD EPYC)."]}